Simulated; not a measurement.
{"material": "amorphous Si₄O₅N₂", "defect": "N in place of O", "method": "These results are calculated by density functional theory, in the hybrid HSE06 unless a key names another functional. The film is modelled by 6 periodic cells, with no surface, which were chosen from 32 for a low energy, a wide gap and few dangling bonds. First learned NEP potentials quenched them from the melt at about 4 K/ps and a chosen density, with springs against gas molecules, and the learned PET-MAD-S 1.6 annealed those. r²SCAN then aged each by keeping whichever of over 100 local disturbances lowered it, and r²SCAN+rVV10 relaxed it to zero stress. Plain r²SCAN then relaxed its atoms once more. Each site is a random O atom of a cell. The film only relaxes about the defect, and isn't melted or annealed with it, so an impurity that was there during growth may be bonded otherwise. Our plane-wave PAW DFT code relaxed each charge at fixed volume and spin, first in r²SCAN (500 eV) from distorted starts and from the neighbouring charges' structures, and then in HSE06 (450 eV) from the best of those, at the k-point (¼, ¼, ¼), with Γ too for the band edges. Spin–orbit coupling and zero-point motion are left out. Charged cells have Kumagai and Oba's correction, and vertical levels that of Gake et al., both in our own code, with the film's dielectric constants from perturbation theory in r²SCAN, at Γ in one to three of its cells.", "known_error": "In our tests, mostly on vacancies, H and main-group guests in oxides and nitrides, a site's thermodynamic level in HSE06 moved by 0.05 eV in VASP at the same structures (root mean square), by 0.2 in a cell four times as large, and by 0.2 with 60% more starts, which moved a mean of six sites by 0.1. Most hardly moved, and a few by 1 eV or more. Those starts moved HSE06's vertical levels by 0.4 eV, and formation energies in both HSE06 and r²SCAN by 0.2, apart from two sites in Si₃N₄. Where we compared them, HSE06's gaps of such cells lay from about 1.5 eV under measured ones (SiO₂ and AlN) to about 1 over (Nb₂O₅), so whether a level near an edge is in a real film's gap isn't settled.", "check_against_measurements": "We found no measured level of an identified defect in an amorphous nitride. In HSE06, eleven vertical levels in amorphous oxides were 0.9 eV from measured absorption, photoemission and detrapping energies (root mean square), which misses our bar of 0.6, though an absorption also has the attraction that these leave out. The error in a change was 1.2 eV, against 2.1 for predicting none. HSE06's thermodynamic levels in two silicate glasses failed against redox potentials in melts: under 80% of pairs were in order, and changes were worse than predicting none. A melt compensates each charge and these cells don't, and the errors follow the defect's charge, by about 1 eV for each unit.", "warnings": ["Some of these results are doubtful; see the notes after them."], "definitions": "A level is the Fermi level at which two relaxed charges are equal in energy, whatever barrier lies between them. A vertical level keeps the atoms of its first charge, and has no attraction between electron and hole. Each method's edges are its own highest filled and lowest empty levels of the same cell with nothing added. They can be tail states, and they and the film's own traps can lie on the miscoordinated atoms that a fast quench leaves. U is the level at which a charge gains an electron less that at which it loses one. It is given only at sites where every carrier is on or beside the defect, so its mean needn't be the difference of the mean levels. A carrier counts as spread if under about half of it lies in a sphere of 15 atoms' volume. So small a cell can't hold a shallow, hydrogen-like state. A state with no unpaired electron is spin-restricted. Each method has its own state of each charge, which is the lowest that it found, except that one with a spread carrier has to be 0.7 eV lower to count, and one with a carrier trapped elsewhere 0.5 eV. Charges that weren't tried can be lower, as the film itself can trap further carriers. A bond is any contact within 0.45 Å of the covalent radii's sum that no third atom bridges at over 80°. Formation energies have the Fermi level at the method's own valence edge, and exchange atoms with N₂ molecules and O₂ molecules. They leave out what the glass itself gained, where undoing the defect shows a gain. An atom's spin or share is that in its Voronoi cell.", "charges_tried": ["+1", "0", "−1"], "site": "6 of 6", "place_angstrom": [5.22, 4.52, -0.13], "bonds_of_the_O_that_was_there_in_r2scan": "Si at 1.61, Si at 1.61 Å", "the_host_cells_atoms_by_number_of_bonds_in_r2scan": {"N": {"2": 1, "3": 19}, "O": {"2": 50}, "Si": {"3": 1, "4": 39}}, "structure_before_relaxing_made_from_the_r2scan_host": {"lattice_angstrom": [[11.639, 0.125, -0.219], [0.125, 11.409, -0.137], [-0.219, -0.137, 11.221]], "positions_angstrom": {"N1": [8.12, 10.41, 4.03], "N2": [9.36, 0.56, 6.52], "N3": [5.11, 6.68, 9.82], "N4": [4.92, 9.62, 1.82], "N5": [10.39, 4.58, 4.05], "N6": [7.69, 3.04, 0.42], "N7": [8.94, 5.2, 1.93], "N8": [-0.1, 7.8, 9.24], "N9": [3.77, 2.01, 8.81], "N10": [6.03, 2.82, 7.15], "N11": [2.62, 10.43, 1.35], "N12": [6.72, 1.04, 2.52], "N13": [0.15, 7.5, 0.45], "N14": [10.82, 1.34, 8.37], "N15": [5.14, 2.8, 1.83], "N16": [5.77, 8.65, 4.25], "N17": [9.09, 8.79, 10.3], "N18": [6.52, 9.17, 8.76], "N19": [7.24, 10.09, 6.27], "N20": [10.32, 3.21, 6.05], "O21": [1.63, 0.79, 9.92], "O22": [9.0, 10.52, 8.47], "O23": [10.14, 2.74, 1.54], "O24": [1.78, 6.83, 2.58], "O25": [3.99, 0.15, 11.02], "O26": [11.39, 1.98, 3.76], "O27": [6.8, 8.66, 0.02], "O28": [10.94, 6.97, 2.81], "O29": [6.47, 1.94, 9.36], "O30": [1.51, 8.33, 7.02], "O31": [6.81, 4.61, 9.1], "O32": [7.72, 3.83, 5.15], "O33": [6.71, 7.11, 2.31], "O34": [9.65, 4.24, 10.77], "O35": [1.25, 3.5, 5.06], "O36": [3.26, 4.7, 9.05], "O37": [4.26, 7.05, 2.67], "O38": [3.21, 3.71, 6.64], "O39": [8.88, 7.87, 1.41], "O40": [0.13, 2.66, 10.81], "O41": [3.54, 6.96, 7.78], "O42": [3.2, 2.75, 0.05], "O43": [8.24, 10.43, 1.23], "O44": [1.72, 5.82, 6.23], "O45": [9.09, 5.71, 6.29], "O46": [4.17, 9.08, 10.32], "O47": [1.31, 2.94, 8.44], "O48": [11.62, 4.85, 1.42], "O49": [5.34, 0.11, 7.84], "O50": [7.44, 6.06, 0.03], "O51": [4.67, 9.39, 6.62], "O52": [8.29, 7.85, 5.11], "O53": [3.16, 5.06, 4.18], "O54": [0.12, 10.09, -0.1], "O55": [5.31, 2.63, 4.48], "O56": [4.01, 0.62, 3.23], "O57": [0.45, 9.22, 2.4], "O58": [0.14, 0.42, 1.9], "O59": [3.25, 4.86, 1.61], "O60": [8.62, 7.87, 7.78], "O61": [3.39, 7.6, 5.29], "O62": [9.38, 0.69, 2.84], "O63": [10.71, 7.83, 6.32], "O64": [7.2, 1.27, 5.3], "O65": [11.38, 10.12, 7.49], "O66": [0.38, 5.12, 10.25], "O67": [3.37, 9.87, 4.19], "O68": [2.34, 6.84, 10.17], "O69": [8.63, 2.96, 8.0], "Si70": [11.46, 4.39, -0.17], "Si71": [0.51, 1.89, 9.44], "Si72": [4.17, 3.78, 0.84], "Si73": [3.1, 5.95, 2.8], "Si74": [10.68, 1.49, 2.4], "Si75": [2.38, 4.53, 5.5], "Si76": [6.56, 2.73, 5.54], "Si77": [10.83, 8.68, 10.42], "Si78": [4.06, 10.2, 0.36], "Si79": [3.13, 1.33, 10.28], "Si80": [7.97, 6.51, 1.48], "Si81": [9.78, 2.12, 7.2], "Si82": [5.96, 10.03, 7.37], "Si83": [7.32, 9.12, 4.83], "Si84": [7.12, 3.17, 8.47], "Si85": [9.25, 4.4, 5.37], "Si86": [10.52, 5.41, 2.57], "Si87": [3.54, 6.28, 9.24], "Si88": [11.34, 3.29, 4.67], "Si89": [5.46, 8.11, 2.62], "Si90": [0.43, 7.6, 2.13], "Si91": [8.14, 11.36, 5.52], "Si92": [6.05, 5.34, 10.33], "Si93": [9.06, 3.79, 0.85], "Si94": [4.32, 8.9, 5.12], "Si95": [8.29, 9.09, 8.79], "Si96": [2.52, 7.18, 6.57], "Si97": [2.87, 3.36, 8.21], "Si98": [8.32, 9.03, 0.45], "Si99": [0.73, 6.69, 10.3], "Si100": [0.03, 8.41, 7.64], "Si101": [8.13, 11.3, 2.59], "Si102": [9.18, 7.32, 6.36], "Si103": [0.88, 10.41, 1.33], "Si104": [5.59, 8.34, 9.97], "Si105": [10.26, 11.23, 7.73], "Si106": [6.69, 2.3, 1.39], "Si107": [5.2, 1.7, 3.16], "Si108": [5.31, 1.65, 8.22], "Si109": [3.7, 10.49, 2.74], "N110": [5.22, 4.52, -0.13]}}, "gap_in_hse06_ev": 5.7, "gap_in_r2scan_ev": 4.69, "levels": [{"charges": "+1/0", "above_valence_edge_in_hse06_ev": 1.92, "below_conduction_edge_in_hse06_ev": 3.78, "above_valence_edge_in_r2scan_ev": 0.99}, {"charges": "0/−1", "above_valence_edge_in_hse06_ev": 2.38, "below_conduction_edge_in_hse06_ev": 3.32, "above_valence_edge_in_r2scan_ev": 1.78}], "vertical_levels": [{"from_charge": "+1", "to_charge": "0", "above_valence_edge_in_hse06_ev": 4.4, "below_conduction_edge_in_hse06_ev": 1.3}, {"from_charge": "0", "to_charge": "+1", "above_valence_edge_in_hse06_ev": -0.55, "below_conduction_edge_in_hse06_ev": 6.25, "notes_on_hse06": ["Here it lies within the valence band."]}, {"from_charge": "0", "to_charge": "−1", "above_valence_edge_in_hse06_ev": 3.68, "below_conduction_edge_in_hse06_ev": 2.02}, {"from_charge": "−1", "to_charge": "0", "above_valence_edge_in_hse06_ev": 1.17, "below_conduction_edge_in_hse06_ev": 4.53}], "u_by_charge_in_hse06_ev": {"0": 0.46}, "states_in_hse06": [{"charge": "+1", "unpaired_electrons": 0, "carriers": "on or beside the defect", "lowest_of_the_charges_tried_at_fermi_levels": "below 1.92 eV", "formation_energy_in_hse06_ev": 3.23, "formation_energy_in_r2scan_ev": 4.02, "correction_included_in_hse06_ev": 0.35, "bonds_of_the_added_N": "N at 1.49, Si at 1.75, Si at 1.80 Å", "new_bonds_between_anions": ["N6–N110 at 1.49 Å"], "unpaired_electrons_tried_in_either_method": [0, 2], "starts": {"HSE06": 1, "r²SCAN": 11}, "largest_force_ev_per_angstrom": 0.023, "relaxed_positions_of_atoms_that_moved_over_0.15_angstrom": {"N3": [5.1, 6.67, 9.98], "N6": [7.12, 3.51, 0.56], "N7": [8.8, 5.32, 1.91], "N15": [5.03, 2.64, 1.92], "N20": [10.3, 3.16, 5.91], "O23": [9.47, 2.58, 1.45], "O24": [1.73, 6.72, 2.46], "O26": [11.41, 2.3, 3.35], "O27": [6.79, 8.86, 0.06], "O29": [6.56, 2.09, 9.4], "O31": [6.94, 4.73, 9.01], "O33": [6.54, 7.12, 2.14], "O34": [9.4, 4.16, 10.72], "O36": [3.48, 4.64, 9.07], "O37": [4.15, 7.17, 2.79], "O39": [8.79, 8.04, 1.53], "O40": [-0.03, 2.66, 10.77], "O42": [3.38, 2.9, -0.04], "O43": [8.37, 10.59, 1.22], "O48": [11.35, 4.73, 1.36], "O49": [5.52, 0.13, 7.96], "O50": [7.67, 6.34, -0.15], "O56": [4.04, 0.53, 3.41], "O58": [-0.1, 0.44, 1.75], "O59": [3.52, 4.98, 1.53], "O61": [3.5, 7.55, 5.4], "O62": [9.43, 0.7, 3.1], "O66": [0.11, 5.12, 10.19], "O68": [2.26, 6.65, 10.19], "Si70": [11.24, 4.36, -0.25], "Si72": [4.37, 3.79, 0.88], "Si74": [10.5, 1.55, 2.28], "Si80": [7.92, 6.69, 1.42], "Si88": [11.31, 3.38, 4.54], "Si92": [6.25, 5.44, 10.3], "Si93": [8.79, 3.96, 0.85], "Si106": [6.57, 2.24, 1.47], "N110": [5.94, 4.34, 0.2]}}, {"charge": "0", "unpaired_electrons": 1, "carriers": "on or beside the defect", "lowest_of_the_charges_tried_at_fermi_levels": "above 1.92 eV and below 2.38 eV", "formation_energy_in_hse06_ev": 5.15, "formation_energy_in_r2scan_ev": 5.01, "bonds_of_the_added_N": "Si at 1.68, Si at 1.69 Å", "atoms_with_most_spin": [{"atom": "N110", "spin": 0.77}, {"atom": "N6", "spin": 0.11, "from_the_added_atom_angstrom": 2.6, "bonds": "Si at 1.58, Si at 1.64 Å"}], "unpaired_electrons_tried_in_either_method": [1], "starts": {"HSE06": 1, "r²SCAN": 12}, "largest_force_ev_per_angstrom": 0.047, "relaxed_positions_of_atoms_that_moved_over_0.15_angstrom": {"N6": [7.54, 3.2, 0.45], "O23": [10.0, 2.7, 1.49], "O50": [7.57, 6.19, -0.09], "N110": [5.32, 4.56, -0.02]}}, {"charge": "−1", "unpaired_electrons": 0, "lowest_of_the_charges_tried_at_fermi_levels": "above 2.38 eV", "formation_energy_in_hse06_ev": 7.53, "formation_energy_in_r2scan_ev": 6.79, "correction_included_in_hse06_ev": 0.35, "bonds_of_the_added_N": "Si at 1.60, Si at 1.61 Å", "unpaired_electrons_tried_in_either_method": [0], "starts": {"HSE06": 2, "r²SCAN": 8}, "largest_force_ev_per_angstrom": 0.015, "relaxed_positions_of_atoms_that_moved_over_0.15_angstrom": {"O36": [3.2, 4.74, 8.91], "O41": [3.44, 7.08, 7.94], "O59": [3.16, 4.77, 1.7], "O68": [2.39, 6.76, 10.32]}}], "notes_on_the_results": {"warnings": ["HSE06 often shares a hole between two O in silica, as at five of our six sites of Al there, where spin resonance finds it on one."]}}